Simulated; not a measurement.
{"formula": "VMnFe2", "space_group": "P4/mmm", "property": "electric field gradients and quadrupole couplings", "method": {"name": "r²SCAN", "program": "dft", "known_error": "In our tests on 74 crystals, none a known magnet or with a U, 83 quadrupole couplings lay typically 10% from the measured ones, but small ones can be far off, and in four salts with nearly degenerate d orbitals Fe's Mössbauer splittings were mostly 1.6 to 3 times too large."}, "notes": ["The gradients are for atoms at rest. Vzz is the tensor's principal value of largest size. A coupling is the size of eQVzz/h, for the isotope's tabulated quadrupole moment Q (Stone, IAEA, INDC(NDS)-0833, 2021).", "The gradients are those of the magnetic state, whose order, uneven filling of the orbitals or slight distortion can give a site a gradient or an asymmetry that the structure's symmetry forbids. Where it makes a site's atoms differ, the largest is given. An NQR line leaves out the hyperfine field of that order, which would split it.", "The remaining notes are on the crystal's structure and ground state.", "r²SCAN puts the magnetic metals Cr, Fe and Co too low in energy beside many of their compounds, so one that has been made can seem unstable, most of all where that element is among its competing phases.", "r²SCAN can give a metal moments that are too large, or that the real one lacks, and can choose the wrong order."], "caution": "Some of these results are doubtful; see the notes after them.", "structure": {"cell": {"a": 4.018, "c": 3.026}, "sites": [["V", "1a", 0, 0, 0], ["Mn", "1c", 0.5, 0.5, 0], ["Fe", "2e", 0, 0.5, 0.5]], "relaxed_in": "r²SCAN", "starting_structure": "a calculated one from the Alexandria database"}, "values": {"sites": {"V": {"Vzz_1e21_V_per_m2": 2.3, "asymmetry": 0.0, "Vzz_axis": "along c", "isotope": "51V", "quadrupole_coupling_size_MHz": 2.9, "highest_NQR_line_MHz": 0.621}, "Mn": {"Vzz_1e21_V_per_m2": -1.25, "asymmetry": 0.0, "isotope": "55Mn", "quadrupole_coupling_size_MHz": 9.99, "highest_NQR_line_MHz": 3.0}, "Fe": {"Vzz_1e21_V_per_m2": 4.62, "asymmetry": 0.8}}}, "ground_state": {"method": "r²SCAN", "program": "dft", "energy_above_hull_meV_per_atom": 107, "magnetic_order": "ferrimagnetic"}, "notes_on_the_results": {"notes": ["By Löwdin's projections, V's d orbitals hold 3.92 electrons, and dxy + dx²−y² − (dxz + dyz)/2 − dz² is +0.04, with z along the axis of Vzz. These counts move charge from anions to cations, so they compare only between sites with like neighbours, and to about 0.03 electron. A positive imbalance makes Vzz more positive, but uneven p orbitals, which aren't counted, often outweigh it.", "At Mn and Fe, a coarser mesh of k-points may change the gradient by up to a quarter, or by 0.04 × 10²¹ V/m² where it is small.", "Where the asymmetry is near 1, Vzz's sign and axis say little."]}, "run_times": {"this_property": ["r²SCAN single point with electric field gradients, 2 runs (4 atoms, spin-polarised): 48 s (7,600 k-points) and 57 s (20,000 k-points) on 16 vCPUs.", "r²SCAN single point (4 atoms, 4,312 k-points, spin-polarised): 1.8 min on 4 vCPUs (Intel Xeon).", "Together these used 35 vCPU-minutes."]}}